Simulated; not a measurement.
{"formula": "BaCu2Se2", "space_group": "Pnma", "property": "lattice thermal conductivity", "of": {"temperature_K": 300}, "method": {"name": "the phonons' Boltzmann equation with three-phonon, four-phonon and isotope scattering, and wave-like tunnelling between branches, on forces from r²SCAN", "program": "The DFT code, phono3py 4.13 and FourPhonon 1.3, with our own scripts for the force constants", "known_error": "In our tests near 300 K, some in PBEsol, crystals that were too anharmonic for this method or had imaginary modes came out at 0.3 to 4 times the measured value."}, "notes": ["An element's sites are numbered in the order in which the structure lists them.", "Wavevectors q are in the reciprocal axes of the conventional cell.", "The remaining notes are on the crystal's structure and ground state.", "r²SCAN puts Cu's and Ag's filled d levels too high, so such a compound's gap is typically 0.6 to 1.1 eV too narrow, and can close."], "caution": "Some of these results are doubtful; see the notes after them.", "structure": {"cell": {"a": 9.576, "b": 4.198, "c": 10.783}, "sites": [["Ba", "4c", 0.2414, 0.25, 0.1772], ["Cu", "4c", 0.0555, 0.25, 0.8885], ["Cu", "4c", 0.0783, 0.25, 0.4572], ["Se", "4c", 0.341, 0.25, 0.4608], ["Se", "4c", 0.4788, 0.25, 0.8309]], "relaxed_in": "r²SCAN", "starting_structure": "a measured one from the Crystallography Open Database"}, "values": {"conductivity_W_per_m_K": null}, "ground_state": {"method": "r²SCAN", "program": "dft", "energy_above_hull_meV_per_atom": 1, "magnetic_order": "none"}, "notes_on_the_results": {"notes": ["The conductivity isn't settled, since at 300 K the calculated widths of its phonons are on average 8.9% of their frequencies, and we trust this perturbation theory only up to 8%. The fitted force constants give no imaginary phonon.", "The solution itself came to 0.66 W/(m K), as a mean over directions. That and the figures below may be far off, and count as no values. In our tests, crystals that were too anharmonic mostly came out at 0.4 to 0.9 times their measured conductivities, but CuI at 4 times. The force constants were fitted to the forces in 70 randomly displaced supercells, with Born charges found by perturbation theory with r²SCAN.", "By direction, the solution came to 0.57 W/(m K) along a, 0.77 along b and 0.64 along c.", "The heat capacity is 1.86 MJ/(m³ K). In displacements as large as classical thermal motion's, the cubic forces are 26% of the harmonic ones. The strongest bonds set that figure, which says little of a loosely held atom. Over all the modes, most of which carry little heat, the phonons' widths are on average 8.9% of their frequencies. Four-phonon collisions make 16% of the scattering of those that carry the heat.", "Half of the heat is carried by phonons below 33 cm⁻¹, and nine tenths below 88, in a spectrum that reaches 197. Half is carried by free paths of over 9.6 nm, in modes that hold 0.46% of the heat capacity. Half is carried by phonons that are faster than 1.9 km/s, and half by those that live longer than 5.0 ps. These medians follow whichever modes still carry the heat, so more scattering can raise them.", "By frequency, in steps of 20 cm⁻¹ from zero, the shares of the heat are 17, 48, 16, 7, 4 and 4%, with 4% above 120. By branch, counted from the lowest at each wavevector, the first 6 carry 23, 23, 27, 3, 3 and 1%, and the other 54 together 20%.", "These are the 8 modes with the largest shares of the heat on this mesh of 325 wavevectors, each with its number of equivalent wavevectors, its frequency, speed and lifetime, and their joint share: branch 3 at q = (1/5, 0, 0), ×2, 25 cm⁻¹, 3.4 km/s, 18 ps, 5.4%; branch 3 at q = (0, 1/13, 0), ×2, 25 cm⁻¹, 3.9 km/s, 13 ps, 4.4%; branch 3 at q = (0, 0, 1/5), ×2, 26 cm⁻¹, 3.9 km/s, 10 ps, 3.5%; branch 3 at q = (1/5, 1/13, 0), ×4, 37 cm⁻¹, 3.8 km/s, 5.5 ps, 3.2%; branch 3 at q = (1/5, 0, 1/5), ×4, 35 cm⁻¹, 3.4 km/s, 6.0 ps, 2.9%; branch 1 at q = (0, 1/13, 0), ×2, 13 cm⁻¹, 2.1 km/s, 28 ps, 2.8%; branch 3 at q = (0, 1/13, 1/5), ×4, 34 cm⁻¹, 3.6 km/s, 5.0 ps, 2.5%; branch 2 at q = (0, 1/13, 1/5), ×4, 21 cm⁻¹, 2.2 km/s, 12 ps, 2.3%. The modes nearest Γ also stand for the longer waves that the mesh misses, so their shares, and those of the lowest frequencies, depend on the mesh. The four-phonon rates are sampled at random, so the lifetime and share of a mode that is scattered mostly that way can be far off.", "It would be 15% higher without four-phonon scattering, the same with one isotope of each element, and the same by relaxation times, which treat every collision as resisting the flow. Tunnelling between modes gives 30% of it, or 0.20 W/(m K), which is left out of the shares of the heat above. Our own correction for the longest sound waves, which phono3py's mesh samples poorly, gives 13% of the conductivity. In grains of 100 nm, whose walls scatter every phonon, it is 0.59 W/(m K), or 89% as much. That includes 0.20 W/(m K) of tunnelling, which was calculated again with the walls' scattering added to the modes' widths. Of the heat in those grains, tunnelling aside, half is carried below 35 cm⁻¹ and nine tenths below 96, and the lowest three branches carry 69%. With tunnelling, the conductivity within such a grain is 0.50 W/(m K) along a, 0.68 along b and 0.58 along c. Tunnelling isn't calculated again for the mean values without four-phonon scattering and with one isotope of each element, but is held at 0.20 W/(m K).", "By the fitted force constants, the lowest optical mode at Γ is 47 cm⁻¹, moving the atoms mostly along b, with 55% of its kinetic energy on Cu (39% on Cu2 and 16% on Cu1), 24% on Ba and 21% on Se (17% on Se1); and the lowest mode of the waves that double the cell, at q = (0, 0, 1/2), is 31 cm⁻¹, moving the atoms mostly along b, with 36% of its kinetic energy on Cu (23% on Cu2 and 14% on Cu1), 33% on Se (17% on Se2 and 16% on Se1) and 31% on Ba. Under 40 cm⁻¹ the fit can be off by tens of cm⁻¹, and can hide a weak instability. A mode can be low because its atoms are heavy, so these shares needn't show which atom is held most loosely.", "At 300 K its phonons are strongly damped. Heat then also shifts their frequencies, which is left out, and can change the value by a third or more.", "A separate calculation of its harmonic spectrum, by frozen waves, found no imaginary mode at its own wavevectors.", "The remaining notes are on the crystal's structure and ground state.", "An estimate puts this formula's other structure higher. It rests on a stored DFT result in the DFT code's r²SCAN+D3, shifted by a fit to the scale of the DFT code's r²SCAN. Only the shift depends on a structure that a learned potential relaxed."]}, "run_times": {"this_property": ["Drawing of randomly displaced supercells: 2 s on 4 vCPUs (AMD EPYC).", "r²SCAN single point, 74 runs: from 22 s (60 atoms, 8 k-points) to 2.7 min (100 atoms, 18 k-points) on 16 vCPUs, summing to 49 min.", "r²SCAN DFPT permittivity and Born charges with their ground state (20 atoms, 60 k-points, 220-point k-mesh for the density and further k-points of its own for the field's response): 8.2 min on 16 vCPUs (AMD EPYC).", "phono3py and FourPhonon, phonon Boltzmann transport with three-phonon scattering and randomly sampled four-phonon processes, after a fit of force constants to given forces (20 atoms, 325 three-phonon q-points): 3.4 min on 16 vCPUs (AMD EPYC).", "Together these used 16 vCPU-hours."]}}